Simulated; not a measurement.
{"formula": "TlBiZn2Cl8", "space_group": "R-3", "property": "Bader charges", "method": {"name": "r²SCAN+rVV10, with Bader's analysis of the density", "program": "our DFT code", "known_error": "In our tests on over 100 crystals, our DFT code's and VASP's mean charges of an element differed by 0.01 e in the median, and by about 0.3 e at most, in perchlorates, where our DFT code's match a calculation with all the electrons."}, "notes": ["A Bader charge is not an oxidation state: in a salt it's usually smaller, and in an alloy it also counts how the atoms share the space.", "Our own script averages the atoms' charges, and gives any maximum of the density on a bond between two like atoms of a non-metal or metalloid to those atoms.", "The values leave out spin–orbit coupling.", "The remaining notes are on the crystal's structure and ground state.", "Without spin–orbit coupling, the gap in r²SCAN+rVV10 of a compound of Pb, Bi or Po can be far wider than the real one, as it is in PbTe and Bi₂Te₃.", "With spin–orbit coupling a gap in r²SCAN+rVV10 is usually too narrow, so it needn't be nearer the real one than the gap without."], "values": {"mean_charges_e": {"Tl": 0.82, "Bi": 1.79, "Zn": 1.17, "Cl": -0.62}, "mean_basin_volumes_Å3": {"Tl": 33.1, "Bi": 20.2, "Zn": 12.4, "Cl": 29.5}}, "structure": {"cell": {"a": 6.32, "c": 27.235}, "sites": [["Tl", "3a", 0, 0, 0], ["Bi", "3b", 0, 0, 0.5], ["Zn", "6c", 0, 0, 0.2555], ["Cl", "6c", 0, 0, 0.3356], ["Cl", "18f", 0.0092, 0.3174, 0.8912]], "relaxed_in": "r²SCAN+rVV10", "starting_structure": "a calculated one from the Alexandria database"}, "ground_state": {"method": "r²SCAN+rVV10", "program": "our DFT code", "energy_above_hull_meV_per_atom": 37, "magnetic_order": "none"}, "run_times": {"this_property": ["Our DFT code, r²SCAN+rVV10 single point with Bader charges (12 atoms, 196 k-points): 11 s on 16 vCPUs (Intel Xeon)."]}}